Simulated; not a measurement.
{"formula": "Cu3SiS4", "space_group": "I-42m", "property": "optical response and colour of a metal", "method": {"name": "r²SCAN", "program": "dft", "known_error": "In our tests on 21 metals, its reflectance near 633 nm missed the measured one by 4 percentage points in the median, but by 19 to 28 in copper, TiN and AuAl₂, and in an earlier test by 38 in VN."}, "notes": ["The spectrum is that of independent particles, without local fields or spin–orbit coupling. The free electrons' damping isn't calculated, but taken as 0.1 eV. The transitions between bands are smeared by 0.1 eV, and their lifetimes, which would smooth peaks and dips, are left out.", "A reflectance is a flat surface's at normal incidence, and the colour is that of its mirror reflection in daylight. They and ε are means over polarisations. The film is free-standing and has that mean ε, and the sunlight is AM1.5G. The sphere is far smaller than the wavelength, and a value for a range is a mean over photon energy.", "r²SCAN puts the filled d bands of Cu too high, so any transitions from them begin too low, in a true metal by some tenths of an eV.", "The lowest plasmon is taken as the first energy at which ε₁ rises through zero with an ε₂ under 2, or under 5 if that zero is sharp. The strongest peak of energy loss can lie far higher."], "values": {"unscreened_plasma_energy_of_free_electrons_eV": 2.59, "least_unscreened_plasma_energy_over_polarisations_eV": 2.49, "polarisation_of_plasmon_and_onset": "none, as they are those of the mean ε", "lowest_plasmon_eV": 1.34, "interband_onset_eV": null, "width_of_clear_window_above_plasmon_eV": 0.0, "reflectance_percent": {"450 nm": 19, "550 nm": 15, "633 nm": 11, "650 nm": 10}, "permittivity_at_633_nm": {"ε1": 3.9, "ε2": 0.47}, "interband_ε2": {"0.5 eV": 16, "0.75 eV": 6.7, "1 eV": 3.1, "1.25 eV": 1.3, "1.5 eV": 0.95, "2 eV": 0.39, "3 eV": 0.29, "5 eV": 8.7}, "colour_CIELAB": {"L*": 45, "a*": 1, "b*": -10, "C*": 10}, "sunlight_absorbed_by_an_opaque_piece_percent": 72, "daylight_through_a_10_nm_film_percent": 89, "width_of_hyperbolic_range_eV": 0.0, "absorption_of_a_small_sphere_in_water_um2_per_um3": {"400 to 700 nm": 1.6, "700 to 1350 nm": 18}, "mean_interband_ε2_from_800_to_2500_nm": 4.6}, "structure": {"cell": {"a": 5.187, "c": 10.357}, "sites": [["Cu", "2a", 0, 0, 0], ["Cu", "4d", 0, 0.5, 0.25], ["Si", "2b", 0, 0, 0.5], ["S", "8i", 0.2386, 0.2386, 0.379]], "relaxed_in": "r²SCAN", "starting_structure": "a calculated one from the Alexandria database"}, "ground_state": {"method": "r²SCAN", "program": "dft", "energy_above_hull_meV_per_atom": 0, "magnetic_order": "none"}, "notes_on_the_results": {"notes": ["The free electrons' plasma energy is 2.59 eV (2.6 across c and 2.5 along c). With the transitions between bands, the lowest plasmon lies at 1.34 eV, where the mean ε₁ rises through zero and ε₂, with the free electrons' part, is 1.4. By axis, the lowest plasmons are: 1.35 eV across c and 1.32 eV along c.", "Up to 8 eV, the mean ε₂ of the transitions between bands has local peaks of 0.92 at 2.2 eV and 10 at 4.6 eV. It is already over 1 at 0.3 eV, the lowest energy that is looked at, so no onset is given. But it falls under 1 higher up. Counting only energies below 5 eV, it stays there longest from 1.44 eV, and that stretch ends at 3.13 eV. It is over 1 at the plasmon, so no clear window, in which it would stay under 1, opens there.", "Between 0.5 and 5 eV, a small sphere of it in water absorbs with its most prominent peak at 1.14 eV, where its cross-section for each volume is 49 μm² per μm³ and ε is −3.1 + 2.3i for the polarisation that absorbs most. The sphere's plasmon needs ε₁ near −3.5 and a small ε₂."]}, "run_times": {"this_property": ["r²SCAN single point with independent-particle optics (8 atoms, 432 k-points, 85 bands, k·p interpolation between the k-points): 53 s on 4 vCPUs (AMD EPYC)."]}}